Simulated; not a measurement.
{"formula": "Sc5Zn", "space_group": "C2/m", "property": "plasma frequency and Fermi velocity", "method": {"name": "r²SCAN", "program": "The DFT code and BoltzTraP2 26.3.1", "known_error": "In our tests on 28 metals, its plasma frequencies missed the measured ones by 13% in the median and were mostly too high, most of all in the magnets Fe and FeSn, at 1.7 and 2.6 times the measured."}, "notes": ["BoltzTraP2 interpolated the bands from 1828 irreducible k-points. The sums over the Fermi surface are at 300 K, without spin–orbit coupling. The plasma frequency is Drude's, unscreened. All electrons are taken to have one mean free path λ, which isn't calculated. Correlations that make electrons heavier are left out.", "These are the figures of the magnetic order that is given, and can change much with that order."], "caution": "The crystal's structure or ground state is in some doubt; see the notes after the results.", "values": {"plasma_frequency_eV": 1.82, "rms_fermi_velocity_1e5_m_per_s": 1.75, "resistivity_times_mean_free_path_1e-16_ohm_m2": 28.6, "lowest_plasma_frequency_eV": 1.09, "highest_plasma_frequency_eV": 2.34, "resistivity_times_mean_free_path_along_best_axis_1e-16_ohm_m2": 18.5, "resistivity_times_mean_free_path_along_worst_axis_1e-16_ohm_m2": 60.8}, "structure": {"cell": {"a": 11.271, "b": 3.385, "c": 7.834, "beta": 112.73}, "sites": [["Sc", "2a", 0, 0, 0], ["Sc", "4i", 0.3289, 0, 0.1982], ["Sc", "4i", 0.358, 0, 0.6369], ["Zn", "2c", 0, 0, 0.5]], "relaxed_in": "r²SCAN", "starting_structure": "a calculated one from the Alexandria database"}, "ground_state": {"method": "r²SCAN", "program": "dft", "energy_above_hull_meV_per_atom": 64, "magnetic_order": "antiferromagnetic", "kind_of_order_is_decided_in_this_method": false}, "notes_on_the_results": {"notes": ["The plasma frequency is 2.34 eV along b, 1.81 along a and 1.09 normal to the ab plane, with a root mean square of 1.82. On their own k-mesh, these sums have 0.96 states per eV and atom at the Fermi level.", "The resistivity times λ is 18.5 × 10⁻¹⁶ Ω m² along b, 29.1 at 3° from a and 60.8 at 3° from the normal to the ab plane, with a harmonic mean of 28.6.", "The remaining notes are on the crystal's structure and ground state.", "The magnetic order is undecided, since the lowest states are too close to rank with confidence. DFT often gives a metal weak moments that the real one lacks, so this one's may not be real."]}, "run_times": {"this_property": ["r²SCAN single point with band energies, 9 runs (12 atoms, 405 k-points, spin-polarised): from 36 s (bands at 91 k-points) to 92 s (bands at 644 k-points) on 16 vCPUs (AMD EPYC), summing to 11 min.", "BoltzTraP2, band interpolation and Boltzmann transport, 4 runs (12 atoms, 22 bands): from 4 s (91 irreducible k-points) to 22 s (1,828 irreducible k-points) on 4 vCPUs (AMD EPYC), summing to 39 s.", "Together these used 2.9 vCPU-hours."]}}